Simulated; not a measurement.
{"formula": "Cr2TaO6", "space_group": "P-31m", "property": "magnetocrystalline anisotropy and orbital moments", "method": {"name": "r²SCAN with spin–orbit coupling, by second variation with a local stand-in for r²SCAN's exchange–correlation kernel in the spins' response", "program": "dft", "known_error": "On 20 ferromagnetic metals in our tests, given their measured structures and orders, it had the measured easy direction for 15 and the anisotropy constant within a factor of two for 10, but another order can reverse its sign."}, "notes": ["The finest k-mesh has 4,608 points, with 62 empty bands and a smearing of 0.1 eV.", "The remaining notes are on the crystal's structure and ground state.", "r²SCAN+U can choose the wrong magnetic order, or give one to a crystal that really has none."], "caution": "The crystal's structure or ground state is in some doubt; see the notes after the results.", "values": {"anisotropy_constant_MJ_per_m3": null}, "structure": {"cell": {"a": 4.885, "c": 4.405}, "sites": [["Cr", "2c", "1/3", "2/3", 0], ["Ta", "1b", 0, 0, 0.5], ["O", "6k", 0.3352, 0, 0.2412]], "relaxed_in": "r²SCAN+U (U = 1 eV on Cr)", "starting_structure": "a calculated one from the Alexandria database"}, "ground_state": {"method": "r²SCAN+U", "program": "dft", "energy_above_hull_meV_per_atom": 50, "magnetic_order": "ferromagnetic"}, "notes_on_the_results": {"notes": ["None of the figures below is given as a value, since it is an oxide or a halide that comes out as a metal, which is often false and then spoils the anisotropy.", "Spin–orbit coupling is added to the collinear state by second variation. In r²SCAN the spin moments within atomic spheres are Cr 2.09, Ta 0.06 μB. This calculation leaves out the U, so its moments and gap differ from the ground state's. The net spin moment gives μ₀M = 0.64 T.", "The spins come out lying in the plane at right angles to c. Along c they cost 0.0136 meV per magnetic atom more, so K = −0.048 MJ/m³, to within about 0.040 from the k-points and their smearing.", "Orbital moments within atomic spheres, in second variation, with the spins along c and then along [1 −1 0], and positive where parallel to the atom's spin: Cr −0.041 and −0.036; Ta −0.010 and −0.010 μB.", "The remaining notes are on the crystal's structure and ground state.", "The crystal comes out as a metal with its U, which suits insulators: a U favours moments, and an order of charges or orbitals that would open a gap can be missed."]}, "run_times": {"this_property": ["r²SCAN single point with force-theorem magnetic anisotropy, 2 runs (9 atoms, 576 k-points, spin-polarised): 20 s and 44 s (4,608-point k-mesh for the non-self-consistent bands) on 16 vCPUs.", "pymatgen, Ewald sums of magnetic dipoles: 1 s on 4 vCPUs (Intel Xeon).", "Together these used 17 vCPU-minutes."]}}